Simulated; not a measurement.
{"formula": "BiCuNiSe3", "space_group": "P2_12_12_1", "property": "spin–orbit splittings at the band edges", "method": {"name": "r²SCAN with spin–orbit coupling", "program": "dft", "known_error": "In our tests on 11 semiconductors with no atom heavier than tellurium, r²SCAN's split-off energies were typically 5% under the measured ones (in Carrier and Wei, arXiv:cond-mat/0403409), while its gaps are usually too narrow, and its spin splittings have had only one test against measurement (Sakano et al., arXiv:1205.3005)."}, "notes": ["The bands, and so the gap, were made self-consistent with spin–orbit coupling, with no atom moved.", "Coordinates of k are in the reciprocal axes of the conventional cell.", "The remaining notes are on the crystal's structure and ground state.", "r²SCAN puts Cu's and Ag's filled d levels too high, so such a compound's gap is typically 0.6 to 1.1 eV too narrow, and can close."], "caution": "The crystal's structure or ground state is in some doubt; see the notes after the results.", "values": {"r²SCAN_gap_without_the_coupling_eV": 0.32, "r²SCAN_gap_with_the_coupling_eV": 0.26, "valence_top_at": "near k = (0.25, 0, 0)", "conduction_bottom_at": "near k = (0.38, 0, 0)", "valence_spin_splitting_meV": 2, "conduction_spin_splitting_meV": 16}, "structure": {"cell": {"a": 5.065, "b": 7.912, "c": 13.041}, "sites": [["Bi", "4a", 0.0928, 0.1238, 0.1385], ["Cu", "4a", 0.0245, 0.1163, 0.4399], ["Ni", "4a", 0.0076, 0.6339, 0.7487], ["Se", "4a", 0.2237, 0.1314, 0.9081], ["Se", "4a", 0.2193, 0.3813, 0.7018], ["Se", "4a", 0.2282, 0.6336, 0.9063]], "relaxed_in": "r²SCAN", "starting_structure": "a calculated one from the Open Quantum Materials Database"}, "ground_state": {"method": "r²SCAN", "program": "dft", "energy_above_hull_meV_per_atom": 27, "magnetic_order": "none"}, "notes_on_the_results": {"notes": ["Without the coupling, neither edge is a threefold level that lies clear of the other bands, so no split-off energy is given.", "Spins at the valence edge: the band's two branches lie 1.7 meV apart. The edge is a valley away from the k-points at which time reversal makes them meet, so it has no linear coefficient. Of such points the band comes nearest to the edge at Γ, 5.9 meV lower, near which its branches part by 2αk, with α of 0.20 eV Å along [0 1 0], 0.09 along [1 0 0], and next to nothing at right angles to both.", "Spins at the conduction edge: the band's two branches lie 16 meV apart. The edge lies 0.155 Å⁻¹ from the zone-boundary point k = (0.5, 0, 0), where time reversal makes them meet, and 180 meV lower than the band there. That is more than the splitting, so the edge has been moved by something else, and no linear coefficient describes it. Close to that point the band's branches part by 2αk, with α of 1.79 eV Å along [1 0 0] and next to nothing across it, which doesn't count as the edge's.", "The remaining notes are on the crystal's structure and ground state.", "The ground state's band edges weren't searched for again with spin–orbit coupling, so its gap with that may be too wide."]}, "run_times": {"this_property": ["r²SCAN+SOC single point with band energies (24 atoms, 30 k-points, with a search for the band edges over many further k-points): 9.9 min on 16 vCPUs (Intel Xeon)."]}}